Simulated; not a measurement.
{"formula": "KPu2S6", "space_group": "Immm", "property": "band gap", "method": {"name": "HSE06, without phonons or spin–orbit coupling", "program": "The DFT code, with its own PAW data", "known_error": "We have no test on such magnets, and in our tests on four magnetic dioxides of actinides HSE06 missed the measured gap by 0.3 eV on average."}, "notes": ["HSE06 with spin–orbit coupling isn't set up here for magnets.", "Spin–orbit coupling, which is left out, splits a partly filled f shell, and may change this gap markedly.", "The remaining notes are on the crystal's structure and ground state.", "A partly filled 5f shell has several states in r²SCAN, and a calculation can end in one that is up to 0.1 eV per atom above the lowest, with another gap and another ranking of the magnetic orders.", "r²SCAN puts the filled 5f levels of plutonium too high and the empty ones too low, which can close a gap, and then makes its magnetic order unreliable.", "r²SCAN can give a metal moments that are too large, or that the real one lacks, and can choose the wrong order."], "caution": "The crystal's structure or ground state is in some doubt; see the notes after the results.", "structure": {"cell": {"a": 4.046, "b": 5.457, "c": 20.224}, "sites": [["K", "2a", 0, 0, 0], ["Pu", "4j", 0.5, 0, 0.3145], ["S", "4i", 0, 0, 0.2208], ["S", "8l", 0, 0.1899, 0.3988]], "relaxed_in": "r²SCAN", "starting_structure": "a guess, made by putting other elements into another crystal's structure, and relaxing or resizing it with learned potentials"}, "values": {"band_gap_eV": 0.29, "gap_type": null, "least_direct_gap_eV": null, "band_gap_with_spin_orbit_eV": null}, "ground_state": {"method": "r²SCAN", "program": "dft", "energy_above_hull_meV_per_atom": 0, "band_gap_eV": 0.0, "band_gap_with_spin_orbit_eV": 0.0, "magnetic_order": "ferromagnetic", "kind_of_order_is_decided_in_this_method": false}, "notes_on_the_results": {"notes": ["By itself the majority spin has a gap of 0.29 eV, and the minority spin one of 3.13.", "The band edges were sought over the whole zone, but the least direct gap wasn't.", "HSE06's state is the lowest that the DFT code found in a search among other orbitals, spin states and valences, in the ground state's cell and magnetic order.", "It lies 3.6 meV per atom below the state that HSE06 reaches without a search, which has no gap.", "Its electrons have less symmetry than the structure, which wasn't relaxed in that state.", "A distortion would probably widen the gap.", "The search can miss a lower state, and doesn't try orders of the charges or orbitals that need a larger cell.", "The gap is from a k-mesh of 100 points, and changes by under 1% on one of 273.", "The remaining notes are on the crystal's structure and ground state.", "The ground state's moments on plutonium are the spins alone, without the orbital moments that spin–orbit coupling brings. The real moments on plutonium, and their order, may be quite different, or they may vanish.", "The magnetic order is undecided, since the lowest states are too close to rank with confidence."]}, "run_times": {"this_property": ["HSE06 single point (9 atoms, 100 k-points, spin-polarised): 49 s on 16 vCPUs (Intel Xeon).", "HSE06 search for a lower state of the electrons (9 atoms, 100 k-points, spin-polarised): 22 min on 16 vCPUs (Intel Xeon).", "HSE06 single point with a search for the band edges (9 atoms, 100 k-points, spin-polarised): 45 s on 16 vCPUs (Intel Xeon).", "HSE06 single point with a search for the band edges, on a denser k-mesh (9 atoms, 273 k-points, spin-polarised): 2.3 min on 16 vCPUs (Intel Xeon).", "Together these used 7.0 vCPU-hours."]}}